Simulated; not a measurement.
{"formula": "Y2ScN3", "space_group": "P-3m1", "property": "lattice thermal conductivity", "of": {"temperature_K": 600}, "method": {"name": "the phonons' Boltzmann equation with three-phonon, four-phonon and isotope scattering, and wave-like tunnelling between branches, on forces from r²SCAN", "program": "The DFT code, phono3py 4.13 and FourPhonon 1.3, with our own scripts for the force constants", "known_error": "In our test of r²SCAN near 300 K on 7 crystals with such strongly damped phonons, it was typically a factor of 1.4 from the measured value, and mostly too low."}, "notes": ["Y and Sc are ordered here on sites with like surroundings, over which a real sample may mix them at random. The conductivity is the ordered model's. Scattering by disorder is left out, so the disordered alloy's may be several times lower, above all where it mixes unlike masses.", "The conductivity is a mean over directions, for the perfect lattice as it is at 0 K, whether or not that survives to this temperature.", "The force constants were fitted to the forces in 124 randomly displaced supercells, with Born charges found by perturbation theory with r²SCAN.", "The strongest bonds set the cubic forces' share, which says little of a loosely held atom.", "The carriers' medians are weighted by the heat that each mode carries, and that of the free path needn't be the product of the other two. These medians follow whichever modes still carry the heat, so more scattering can raise them.", "Branches are counted from the lowest at each wavevector.", "The phonons' mesh has 2,023 wavevectors, and a listed mode's share of the heat is that of all its equivalent wavevectors together. The modes nearest Γ also stand for the longer waves that the mesh misses, so their shares, and those of the lowest frequencies, depend on the mesh. The four-phonon rates are sampled at random, so the lifetime and share of a mode that is scattered mostly that way can be far off.", "Tunnelling between branches is in the conductivity, and is left out of the shares of the heat and of the medians.", "The grains' walls are taken to scatter every phonon. The values by axis within one grain have the bulk crystal's tunnelling.", "Wavevectors q are in the reciprocal axes of the conventional cell."], "caution": "Some of these results are doubtful; see the notes after them.", "structure": {"cell": {"a": 3.373, "c": 8.256}, "sites": [["Y", "2d", "1/3", "2/3", 0.3266], ["Sc", "1a", 0, 0, 0], ["N", "1b", 0, 0, 0.5], ["N", "2d", "1/3", "2/3", 0.8458]], "relaxed_in": "r²SCAN", "starting_structure": "a calculated one from the Open Quantum Materials Database"}, "values": {"conductivity_W_per_m_K": 5.7, "conductivity_by_axis_W_per_m_K": {"a": 5.8, "b": 5.8, "c": 5.5}, "isotopically_pure_conductivity_W_per_m_K": 5.7, "conductivity_in_100_nm_grains_W_per_m_K": 4.8, "conductivity_by_axis_within_one_100_nm_grain_W_per_m_K": {"a": 5.0, "b": 5.0, "c": 4.4}, "frequency_below_which_heat_is_carried_in_100_nm_grains_cm-1": {"50%": 149, "90%": 376}, "percent_of_heat_by_the_lowest_three_branches_in_100_nm_grains": 49, "lattice_thermal_diffusivity_mm2_per_s": 2.0, "isochoric_heat_capacity_MJ_per_m3_K": 2.89, "heat_carriers": {"median_free_path_nm": 7.3, "median_speed_km_per_s": 4.0, "median_lifetime_ps": 1.9, "percent_of_heat_capacity_that_carries_half_the_heat": 2.1}, "frequency_below_which_heat_is_carried_cm-1": {"50%": 124, "90%": 361}, "percent_of_heat_by_frequency_cm-1": {"0 to 50": 14, "50 to 100": 25, "100 to 150": 19, "150 to 200": 13, "200 to 250": 8, "250 to 300": 4, "300 to 350": 5, "350 to 400": 5, "400 to 450": 2, "over 450": 4}, "percent_of_heat_by_branch": {"1": 12, "2": 24, "3": 21, "4": 7, "5": 4, "6": 5, "7 to 18": 27}, "modes_that_carry_the_most_heat": [{"branch": 3, "at": "q = (1/17, 0, 0)", "equivalent_wavevectors": 6, "frequency_cm-1": 53, "speed_km_per_s": 7.9, "lifetime_ps": 11, "percent_of_heat": 3.7}, {"branch": 1, "at": "q = (1/17, 0, 1/7)", "equivalent_wavevectors": 6, "frequency_cm-1": 43, "speed_km_per_s": 4.7, "lifetime_ps": 28, "percent_of_heat": 2.8}, {"branch": 3, "at": "q = (0, 0, 1/7)", "equivalent_wavevectors": 2, "frequency_cm-1": 48, "speed_km_per_s": 8.2, "lifetime_ps": 25, "percent_of_heat": 2.8}, {"branch": 3, "at": "q = (0, 1/17, 1/7)", "equivalent_wavevectors": 6, "frequency_cm-1": 71, "speed_km_per_s": 7.8, "lifetime_ps": 9.1, "percent_of_heat": 2.5}, {"branch": 2, "at": "q = (1/17, 0, 1/7)", "equivalent_wavevectors": 6, "frequency_cm-1": 43, "speed_km_per_s": 4.7, "lifetime_ps": 24, "percent_of_heat": 2.4}, {"branch": 2, "at": "q = (1/17, 0, 0)", "equivalent_wavevectors": 6, "frequency_cm-1": 31, "speed_km_per_s": 4.5, "lifetime_ps": 14, "percent_of_heat": 1.6}, {"branch": 2, "at": "q = (0, 1/17, 1/7)", "equivalent_wavevectors": 6, "frequency_cm-1": 43, "speed_km_per_s": 4.7, "lifetime_ps": 16, "percent_of_heat": 1.6}, {"branch": 2, "at": "q = (1/17, 1/17, 0)", "equivalent_wavevectors": 6, "frequency_cm-1": 57, "speed_km_per_s": 4.6, "lifetime_ps": 18, "percent_of_heat": 1.5}], "heat_capacity_weighted_anharmonic_linewidth_percent_of_frequency": 5.0, "cubic_forces_at_classical_thermal_displacements_percent_of_harmonic": 15, "four_phonon_percent_of_heat_carrying_phonons_scattering": 16, "tunnelling_percent_of_conductivity": 11}, "ground_state": {"method": "r²SCAN", "program": "dft", "energy_above_hull_meV_per_atom": 51, "magnetic_order": "none"}, "notes_on_the_results": {"notes": ["The conductivity would be 18% higher without four-phonon scattering, and unchanged in the relaxation-time approximation.", "Our own correction for the longest sound waves, which phono3py's mesh samples poorly, gives 8% of the conductivity.", "Tunnelling isn't calculated again for the mean values without four-phonon scattering, with one isotope of each element and in grains, but is held at 0.63 W/(m K).", "By the fitted force constants, the lowest optical mode at Γ is 129 cm⁻¹, moving the atoms mostly perpendicular to c, with 98% of its kinetic energy on Y; and the lowest mode of the waves that double the cell, at A, is 81 cm⁻¹, moving the atoms mostly perpendicular to c, with 93% of its kinetic energy on Y.", "At 600 K its phonons are strongly damped. Heat then also shifts their frequencies, which is left out, and can change the value by a third or more.", "A separate calculation of its harmonic spectrum, by frozen waves, found no imaginary mode at its own wavevectors.", "The remaining notes are on the crystal's structure and ground state.", "In r²SCAN, a gap as narrow as this crystal's is often half the real one, or less."]}, "run_times": {"this_property": ["Drawing of randomly displaced supercells: 1 s on 4 vCPUs (AMD EPYC).", "r²SCAN single point, 124 runs: from 8 s (18 atoms, 20 k-points) to 25 s (30 atoms, 20 k-points) on 4 vCPUs (AMD EPYC), summing to 32 min.", "r²SCAN single point, 4 runs (30 atoms): from 9 s (25 k-points) to 14 s (36 k-points) on 16 vCPUs (AMD EPYC), summing to 47 s.", "r²SCAN DFPT permittivity and Born charges with their ground state (6 atoms, 243 k-points, 1,125-point k-mesh for the density and further k-points of its own for the field's response): 1.8 min on 4 vCPUs (AMD EPYC).", "phono3py and FourPhonon, phonon Boltzmann transport with three-phonon scattering and randomly sampled four-phonon processes, after a fit of force constants to given forces (6 atoms, 2,023 three-phonon q-points): 2.9 min on 16 vCPUs (AMD EPYC).", "Together these used 3.2 vCPU-hours."]}}